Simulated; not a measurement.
{"step": "BHN(C(CH3)(NCH3))(CH3)* → BN(C(CH3)(NCH3))(CH3)* + H*", "face": "Ru(10-15)", "about": "Part of a network of reactions for the thermal atomic layer deposition of Ru on itself. The slab was cut from the crystal at rev-vdW-DF2's lattice (a = 2.711, c = 4.276 Å), and is 7.2 Å thick, with its lowest 50% of atoms held. It has narrow (0001) terraces, between steps of both close-packed sorts. In rev-vdW-DF2's tests of this slab with Cl, CO and an adatom, a finer k-mesh than the energies' moved an energy of adsorption by up to 0.01 eV (0.6%), a wider cell (where the site was the same) by 0.01 eV (0.6%), and more held layers by 0.13 eV (7.0%), where the percentages are of those energies' mean size.", "method": "Plane-wave PAW DFT in our DFT code. rev-vdW-DF2 made the structures and vibrations, from starts that learned potentials proposed, and r²SCAN+rVV10, optB88-vdW and RPBE are single points on those structures. optB88-vdW is close kin to rev-vdW-DF2, so their agreement shows little, and RPBE has no dispersion, so it binds large fragments too weakly. A star marks what is adsorbed. Each fragment is alone in its cell on a clean face, where a film that grows is crowded and rough. Energies are electronic, with no zero-point energy unless they say so. The slab is Ru80, with its lowest 40 atoms held, in a cell of 1.35 nm² by 25 Å, with a dipole correction. Its k-mesh is 2×2 shifted for structures and 3×3 for energies, which are extrapolated from a Gaussian smearing of 0.2 eV. Each energy had a search for lower electronic states. rev-vdW-DF2's also tested for a magnet, and the other methods have spin only where it found one. Wavenumbers are with the slab held still, so by the reduced mass the stretch of a bond to one of its atoms is too low, by up to about half where that atom is much the lighter. Reactants and products are each at their lowest found, and apart, from runs that aren't among those timed here. Atoms count as bonded within 1.22 times the sum of their covalent radii plus 0.1 Å, and hollows of different stacking aren't told apart.", "search": "The learned potential PET-MAD began 18 scans and 40 guesses with the bonds half made, and refined the lowest, which it also tried at 24 other places. Another learned potential climbed from 32 copies of the lowest tops. DFT tried 3 of the lowest paths, and a lower one may exist. Moves between sites and conformers are taken to be faster than the step. One calculator jumped between all these structures, which is the likely cause of any warning on its trajectory's energy.", "known_errors": ["Against 15 barriers of small molecules on Ru, Rh, Ir and NiAl, derived from measurements (three are those of functionals that match molecular beams, one of them RPBE), the mean absolute error was 0.41 eV (46% of the mean size) in rev-vdW-DF2, 0.50 (55%) in r²SCAN+rVV10, 0.35 (39%) in optB88-vdW and 0.16 (18%) in RPBE. On average rev-vdW-DF2 put the 7 from the gas 0.56 eV (77%) too low, the 5 splittings on the surface 0.29 eV (31%) too low and the 3 recombinations 0.28 eV (22%) too high. In rev-vdW-DF2, 29 differences between them of over 0.2 eV (0.87 on average) were 58% off, and 86% had the right sign. So rev-vdW-DF2 missed our pass mark (0.2 eV and 25%, with differences under 50% off and 85% right in sign). RPBE met it. Trends between faces are barely tested. No measured case had a halogen, a precursor or a large ligand, or was on Mo or a silicide.", "A random 162 steps were searched again on PET-MAD alone, about three times as hard and from another seed. In rev-vdW-DF2 its top was over 0.1 eV lower (about 14% of a typical barrier) in 24, and that much higher in 11. Only 10 of the lower ones were converged saddles that lead to the products, and those were at most 0.5 eV lower.", "As a test of the program alone, VASP made r²SCAN+rVV10 single points on the same structures for 1099 steps of smaller fragments without spin. Its barriers differed from our DFT code's by a mean 0.004 eV (0.6% of their mean size), and by at most 0.03."], "outcome": "The top is a saddle that was converged on DFT's forces, with a negative curvature along its mode. DFT relaxations from its two sides gave the structures before and after it. Those could stop at 0.05 eV/Å, so either may be a shelf and no true minimum.", "top_above_the_reactants_eV": {"rev-vdW-DF2": 0.01, "r²SCAN+rVV10": 0.02, "optB88-vdW": 0.03, "RPBE": 0.33, "range": "0.32 eV, of values near zero (0.02 eV without RPBE)"}, "reaction_energy_eV": {"rev-vdW-DF2": -0.5, "r²SCAN+rVV10": -0.51, "optB88-vdW": -0.53, "RPBE": -0.54, "range": "0.04 eV, 8% of their mean size (0.03 eV without RPBE)", "signs": "agree"}, "rates": {"about": "By transition-state theory, at kT/h over the highest in free energy of the top and the two sides, with no tunnelling, diffusion or count of equivalent paths. Where two fragments meet, a constant is per site, and is to be multiplied by both coverages. The adsorbate's atoms vibrate harmonically on a rigid slab, with imaginary modes and those under 50 cm⁻¹ raised to that, which understates the entropy of what is loosely bound.", "°C": [200, 300, 400], "forward": {"rev-vdW-DF2_zero_point_change_to_the_top_eV": -0.06, "rev-vdW-DF2_prefactor_over_the_top_at_300_°C_per_s": "1.0e+12", "log10_rate_constant_per_s": {"rev-vdW-DF2": [12.5, 12.4, 12.4], "r²SCAN+rVV10": [12.4, 12.3, 12.3], "optB88-vdW": [12.2, 12.2, 12.2], "RPBE": [9.1, 9.7, 10.1], "range": [3.4, 2.7, 2.3], "range_without_RPBE": [0.3, 0.2, 0.2]}}, "backward": {"rev-vdW-DF2_zero_point_change_to_the_top_eV": -0.05, "rev-vdW-DF2_prefactor_over_the_top_at_300_°C_per_s": "9.0e+11", "log10_rate_constant_per_s": {"rev-vdW-DF2": [7.0, 7.9, 8.5], "r²SCAN+rVV10": [6.7, 7.7, 8.4], "optB88-vdW": [6.5, 7.5, 8.2], "RPBE": [3.2, 4.8, 5.9], "range": [3.8, 3.1, 2.6], "range_without_RPBE": [0.5, 0.4, 0.3]}}}, "in_rev-vdW-DF2": {"apart": {"BHN(C(CH3)(NCH3))(CH3)*": "B to 4 Ru; H to 2 Ru; N to 1 Ru", "BN(C(CH3)(NCH3))(CH3)*": "B to 4 Ru; N to 1 Ru", "H*": "H to 2 Ru"}, "along_the_path": {"before": {"eV_against_the_top_on_the_structures_mesh": -0.01, "parting_B1–H2_Å": 1.5, "bonded": "B to 3 Ru; H to 1 Ru; N to 1 Ru; C to 1 Ru; N to 2 Ru"}, "top": {"eV_against_the_top_on_the_structures_mesh": 0.0, "parting_B1–H2_Å": 1.72, "bonded": "B to 3 Ru; H to 1 Ru; N to 1 Ru; C to 1 Ru; N to 2 Ru"}, "after": {"eV_against_the_top_on_the_structures_mesh": -0.31, "parting_B1–H2_Å": 3.22, "bonded": "B to 3 Ru; H to 3 Ru; N to 1 Ru; C to 1 Ru; N to 2 Ru"}}, "at_the_top": {"bonds_to_the_slab_Å": {"B1–Ru(s)": [2.09, 2.17, 2.2], "H2–Ru(s)": [1.65], "N3–Ru(s)": [2.35], "C8–Ru(s)": [2.11], "N13–Ru(s)": [2.11, 2.16]}, "own_bonds_Å": {"B1–N3": 1.48, "N3–C4": 1.48, "N3–C8": 1.47, "C8–C9": 1.5, "C8–N13": 1.4, "N13–C14": 1.46}, "bader_charge_e": -0.41, "bader_charges_e": {"B1": 0.76, "N3": -1.35, "C4": 0.3, "C8": 0.56, "C9": 0.02, "N13": -1.04, "C14": 0.34}, "work_function_eV": {"clean": 4.87, "with_it": 4.06}, "d_band_centre_of_the_bonded_atoms_when_clean_eV": -1.45, "largest_move_of_a_slab_atom_Å": 0.13, "wavenumbers_cm-1": "287i 102 110 126 161 166 189 214 223 238 256 273 319 345 372 397 455 494 562 624 721 850 953 1007 1042 1077 1081 1094 1111 1161 1222 1309 1350 1383 1395 1417 1418 1426 1430 1433 1435 1874 2907 2909 2914 2975 2985 2990 3010 3013 3024", "structure_Å": "B1 0.00 0.00 0.15; H2 -1.52 -0.09 0.94; N3 0.92 -0.32 1.27; C4 0.54 -1.28 2.31; H5 0.12 -2.18 1.83; H6 -0.22 -0.86 2.99; H7 1.43 -1.57 2.89; C8 1.75 0.82 1.70; C9 1.23 1.67 2.82; H10 1.86 2.57 2.96; H11 1.20 1.13 3.78; H12 0.21 2.01 2.58; N13 3.08 0.44 1.55; C14 4.14 0.74 2.52; H15 5.11 0.57 2.05; H16 4.04 0.08 3.39; H17 4.09 1.79 2.85; Ru(s) 0.19 1.43 -1.46; Ru(s) 0.50 -1.34 -1.53; Ru(s) -1.92 -0.19 -0.66; Ru(s) 2.75 -0.99 -0.03; Ru(s) 2.50 1.65 -0.08"}}, "run_times": ["a search for a fragment's poses with the learned potential PET-MAD (97 atoms): 924 s on 16 vCPUs (AMD EPYC).", "a search for a step's saddles with the learned potential PET-MAD (97 atoms): 1,182 s on 16 vCPUs (Intel Xeon).", "rev-vdW-DF2 search for a saddle and its ends in our DFT code, with the learned potential PET-MAD choosing the steps (97 atoms): 861 s on 16 vCPUs (AMD EPYC).", "rev-vdW-DF2 relaxation of a slab in our DFT code (80 atoms): 45 s on 16 vCPUs (AMD EPYC).", "rev-vdW-DF2 single point on a slab in our DFT code, with a search for lower electronic states, 3 runs (80 to 97 atoms): 31 to 1,038 s each on 16 vCPUs (AMD EPYC, Intel Xeon).", "r²SCAN+rVV10 single point on a slab in our DFT code, with a search for lower electronic states, 2 runs (80 to 97 atoms): 170 to 232 s each on 16 vCPUs (AMD EPYC).", "optB88-vdW single point on a slab in our DFT code, with a search for lower electronic states, 2 runs (80 to 97 atoms): 45 to 111 s each on 16 vCPUs (AMD EPYC).", "RPBE single point on a slab in our DFT code, with a search for lower electronic states, 2 runs (80 to 97 atoms): 39 to 78 s each on 16 vCPUs (AMD EPYC).", "searches for saddles and their ends with a learned potential, and not DFT (97 atoms): 13 s on one shared H100.", "rev-vdW-DF2 force constants of an adsorbate by finite differences in our DFT code, 3 runs (97 atoms): 816 to 1,392 s each on 16 vCPUs (AMD EPYC, Intel Xeon)."]}